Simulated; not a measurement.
{"material": "amorphous SiO₂/largely crystalline HfO₂ with an oxide layer of 50% Ge and 50% Tl", "family": "dipole layers between amorphous silica and largely crystalline hafnia", "design": {"dopant": "Tl", "codopant": "Ge", "share": 50}, "added_cations_1e14_per_cm2": {"Ge": 3.63, "Tl": 3.63}, "method": "Learned potentials made this structure. NEP89 quenched the two films, and PET-MAD relaxed them, and then, with every mass set to 25 u, melted the middle of the stack at 5000 K, held it at 3200 K for 4.5 ps, cooled it to 1400 K in 9 ps and then to 100 K, and relaxed it. r²SCAN at 500 eV (PAW, Γ point, dipole correction) then relaxed it for up to 12 steps, towards 0.12 eV/Å. Atoms tagged 0 stayed where the potentials put them, and those tagged 2 moved as one body. The undoped stacks' and crystalline oxides' values were calculated beforehand in the DFT code, with the same PAW files. A threshold shift is the vacuum step of a blank, which is the same stack with a layer of HfO₂, less this stack's.", "check_against_measurements": "This method missed its check: for six elements, differences between mean shifts were 0.32 V off, where 0.25 was allowed and predicting no change gives 0.44. That supports a large change's direction, and not its size. The other quantities are unchecked. No measured shift was compared for Ge. No measured shift was compared for Tl.", "limits": "There is no silicon channel, gate metal or fixed charge, and the layer was put at the interface by hand. The potentials have no explicit long-range electrostatics. PET-MAD's energies favour large dipoles more than r²SCAN's do, so it probably exaggerates differences between layers. The slab's free faces can set its gap. The melt's height is fixed by an assumed volume for each oxide, which the added thickness mostly repeats.", "note": "This is one small glass. Its step scatters from glass to glass by 0.6 to 1.2 V, depending on the layer, so only the mean of many is a prediction. A state's shares are as the DFT code divides it among the atoms, and another division would give other shares.", "zero_of_the_shifts": "The blank only adds HfO₂ to HfO₂, which should shift nothing, yet its vacuum step lies 0.26 ± 0.05 V from that of the stack with no layer, for an unknown cause. So the zero of these shifts is unsure by about that much, and those from the blank were mostly more negative than the measured ones.", "threshold_shift_of_all_cells_V": {"mean": -0.809, "standard_error": 0.084, "cells": 128, "mean_from_the_stack_with_no_layer": -0.544}, "r2SCAN": {"vacuum_step_hafnia_less_silica_eV": -0.702, "slab_gap_eV": 3.82, "highest_filled_state_shares": {"O": 0.92, "Si": 0.0, "Hf": 0.04, "Ge": 0.01, "Tl": 0.03}, "lowest_empty_state_shares": {"O": 0.4, "Si": 0.01, "Hf": 0.09, "Ge": 0.06, "Tl": 0.45}, "threshold_shift_V": -0.721, "largest_force_left_eV_per_angstrom": 0.093, "dopants": {"Ge": {"effective_coordination_number": 3.97, "oxygen_bond_angstrom": 1.769, "share_of_its_oxygens_on_Si": 0.14, "share_of_its_oxygens_on_Hf": 0.71}, "Tl": {"effective_coordination_number": 3.86, "oxygen_bond_angstrom": 2.739, "share_of_its_oxygens_on_Si": 0.24, "share_of_its_oxygens_on_Hf": 0.76}}, "Si_O_Si_bridges": 46, "oxygens_on_one_Si": 4, "O_O_bonds": 0}, "structure_from_the_learned_potentials": {"cell_angstrom": [10.5, 10.5, 29.0], "elements": "O O Si O O O O O O Si Si O Si Si Si O O O Si O O O Si O O O Si Si O O Si O O O Si O Si O O Si O O O O O Si O Si O Si Si O O Si Si Si O O O O O Si O O O O Si Si O O O O Hf Hf O Hf O O Hf O Hf O O Hf Hf O Hf O Hf O O O O O O Hf O O O O O Hf O Hf O O Hf Hf O O Hf O O O O O O O O O Hf O O O O Hf O O Hf Hf Hf O O Hf O Hf Hf O O O O O Hf O O Ge O Tl O O O O O Tl Tl Ge Ge O O Ge O Tl", "tags": "100001000111110101000100000111101001000111011101100111001001000100101010111212121111222121222211111122111121212122212122121122121111222222221122111111111111111111", "positions_angstrom": [[5.083, 4.422, 10.074], [2.27, 1.735, 8.352], [4.449, 5.534, 6.155], [8.019, 7.15, 5.162], [8.524, 3.012, 6.386], [10.452, 6.882, 10.611], [5.318, 6.712, 5.414], [0.569, 9.319, 8.602], [6.514, 10.289, 7.652], [3.182, 0.822, 9.463], [3.315, 7.147, 11.851], [5.733, 8.566, 9.595], [3.18, 2.079, 12.215], [5.086, 9.478, 10.764], [6.81, 8.898, 8.47], [2.207, 1.669, 13.398], [5.598, 1.404, 5.789], [8.32, 9.053, 9.086], [6.651, 0.181, 6.054], [6.735, 7.722, 7.36], [9.37, 0.597, 7.806], [6.272, 9.572, 11.883], [8.494, 4.187, 7.499], [1.124, 5.967, 8.278], [9.398, 8.479, 6.853], [2.342, 7.92, 7.131], [1.857, 1.486, 6.764], [9.739, 3.821, 10.146], [4.677, 0.433, 10.133], [1.117, 5.112, 14.558], [8.283, 1.477, 11.475], [7.057, 4.287, 8.199], [5.936, 3.885, 12.435], [2.818, 5.676, 6.06], [5.484, 4.293, 8.544], [3.36, 3.702, 11.954], [4.62, 2.615, 6.287], [8.17, 0.663, 5.617], [8.886, 5.684, 7.083], [9.167, 6.381, 11.505], [3.846, 8.641, 11.443], [8.716, 4.985, 10.735], [1.88, 10.378, 6.532], [4.557, 6.11, 12.076], [0.744, 4.42, 10.358], [1.114, 5.958, 9.92], [4.791, 5.529, 7.75], [4.7, 4.568, 11.627], [8.138, 7.65, 11.462], [1.972, 9.331, 7.766], [1.638, 6.504, 6.811], [9.504, 2.414, 10.958], [4.752, 1.596, 12.526], [6.183, 2.291, 12.198], [9.27, 1.555, 6.482], [6.573, 7.714, 5.74], [2.508, 7.271, 13.252], [0.367, 1.914, 6.205], [4.869, 4.063, 5.555], [8.715, 10.4, 11.515], [4.868, 2.918, 7.889], [9.285, 6.987, 6.201], [3.149, 9.836, 8.758], [6.875, 1.917, 10.72], [9.59, 3.572, 8.527], [6.321, 9.27, 5.267], [7.823, 9.113, 12.121], [9.541, 9.507, 8.109], [2.543, 1.391, 10.851], [3.066, 2.214, 5.967], [2.484, 6.513, 10.593], [0.346, 6.641, 5.809], [4.963, 4.635, 19.702], [8.371, 4.978, 19.717], [1.546, 0.657, 18.245], [3.138, 0.839, 22.301], [6.77, 8.67, 19.25], [8.388, 9.931, 21.822], [4.825, 9.748, 19.59], [6.637, 7.526, 23.835], [10.338, 1.846, 18.365], [8.937, 3.703, 14.526], [10.154, 5.833, 20.256], [6.555, 1.991, 18.435], [10.138, 6.087, 22.312], [3.134, 4.713, 23.786], [8.392, 3.422, 23.408], [10.104, 2.1, 16.395], [4.89, 8.674, 23.406], [3.198, 0.586, 20.182], [1.39, 7.203, 22.02], [4.887, 1.957, 22.015], [4.889, 7.205, 22.017], [3.136, 9.963, 23.769], [9.379, 9.118, 16.689], [8.447, 9.9, 19.703], [1.517, 3.159, 18.262], [6.706, 8.083, 16.454], [4.863, 0.793, 18.206], [10.016, 8.666, 19.276], [10.137, 7.525, 23.835], [3.138, 6.086, 22.312], [3.205, 3.411, 20.144], [1.315, 4.68, 19.62], [6.589, 0.576, 20.153], [9.772, 3.525, 19.291], [6.637, 6.089, 22.309], [3.187, 2.049, 18.745], [10.142, 2.272, 23.829], [4.498, 8.656, 17.907], [8.388, 8.677, 23.407], [3.084, 8.539, 19.947], [8.393, 4.681, 21.829], [1.392, 1.957, 22.01], [1.384, 9.928, 21.822], [6.811, 3.471, 19.704], [6.64, 9.969, 23.778], [1.279, 6.027, 18.127], [4.894, 9.93, 21.823], [10.143, 4.715, 23.786], [1.371, 9.632, 19.61], [3.138, 2.269, 23.835], [6.574, 5.884, 20.288], [7.738, 0.89, 15.45], [4.884, 4.679, 21.829], [4.888, 3.422, 23.41], [7.381, 3.095, 16.915], [6.639, 4.716, 23.78], [3.155, 7.174, 18.28], [7.883, 9.427, 15.578], [10.375, 7.478, 17.28], [3.181, 5.87, 19.952], [8.387, 7.206, 22.018], [10.14, 0.838, 22.302], [6.638, 2.275, 23.831], [1.388, 8.672, 23.406], [6.638, 0.84, 22.303], [3.141, 7.523, 23.838], [10.138, 9.967, 23.777], [8.39, 1.956, 22.015], [9.432, 6.122, 16.019], [4.776, 3.302, 18.115], [1.391, 3.421, 23.408], [1.388, 4.677, 21.827], [7.575, 1.827, 12.948], [9.804, 5.248, 14.596], [0.882, 7.838, 15.446], [5.414, 4.886, 15.821], [10.2, 0.607, 20.154], [8.38, 0.903, 18.33], [3.274, 6.545, 16.08], [5.226, 6.158, 18.148], [9.475, 6.041, 13.053], [2.134, 2.93, 15.458], [3.091, 9.729, 16.095], [2.009, 6.662, 14.881], [8.512, 2.452, 15.738], [8.157, 8.981, 13.685], [1.653, 8.521, 17.844], [6.621, 7.332, 18.05], [8.168, 6.451, 18.276], [0.961, 10.03, 13.006]]}, "structure_after_r2SCAN": {"cell_angstrom": [10.5, 10.5, 29.0], "elements": "O O Si O O O O O O Si Si O Si Si Si O O O Si O O O Si O O O Si Si O O Si O O O Si O Si O O Si O O O O O Si O Si O Si Si O O Si Si Si O O O O O Si O O O O Si Si O O O O Hf Hf O Hf O O Hf O Hf O O Hf Hf O Hf O Hf O O O O O O Hf O O O O O Hf O Hf O O Hf Hf O O Hf O O O O O O O O O Hf O O O O Hf O O Hf Hf Hf O O Hf O Hf Hf O O O O O Hf O O Ge O Tl O O O O O Tl Tl Ge Ge O O Ge O Tl", "tags": "100001000111110101000100000111101001000111011101100111001001000100101010111212121111222121222211111122111121212122212122121122121111222222221122111111111111111111", "positions_angstrom": [[5.071, 4.439, 10.065], [2.27, 1.735, 8.352], [4.449, 5.534, 6.155], [8.019, 7.15, 5.162], [8.524, 3.012, 6.386], [10.495, 7.022, 10.481], [5.318, 6.712, 5.414], [0.569, 9.319, 8.602], [6.514, 10.289, 7.652], [3.197, 0.835, 9.451], [3.371, 7.25, 11.779], [5.732, 8.568, 9.582], [3.238, 2.123, 12.201], [5.129, 9.559, 10.709], [6.81, 8.898, 8.47], [2.304, 1.72, 13.406], [5.598, 1.404, 5.789], [8.318, 9.046, 9.068], [6.651, 0.181, 6.054], [6.735, 7.722, 7.36], [9.37, 0.597, 7.806], [6.332, 9.697, 11.796], [8.494, 4.187, 7.499], [1.124, 5.967, 8.278], [9.398, 8.479, 6.853], [2.342, 7.92, 7.131], [1.857, 1.486, 6.764], [9.782, 3.927, 10.132], [4.728, 0.491, 10.034], [1.26, 5.428, 14.562], [8.335, 1.584, 11.356], [7.057, 4.287, 8.199], [5.985, 3.968, 12.406], [2.818, 5.676, 6.06], [5.484, 4.293, 8.544], [3.395, 3.76, 11.978], [4.62, 2.615, 6.287], [8.17, 0.663, 5.617], [8.886, 5.684, 7.083], [9.243, 6.547, 11.422], [3.903, 8.741, 11.399], [8.783, 5.116, 10.714], [1.88, 10.378, 6.532], [4.581, 6.183, 12.036], [0.785, 4.518, 10.365], [1.159, 6.043, 9.903], [4.791, 5.529, 7.75], [4.721, 4.631, 11.622], [8.165, 7.771, 11.401], [1.972, 9.331, 7.766], [1.638, 6.504, 6.811], [9.573, 2.531, 10.942], [4.831, 1.659, 12.438], [6.246, 2.386, 12.113], [9.27, 1.555, 6.482], [6.573, 7.714, 5.74], [2.546, 7.45, 13.143], [0.367, 1.914, 6.205], [4.869, 4.063, 5.555], [8.754, 10.516, 11.298], [4.868, 2.918, 7.889], [9.285, 6.987, 6.201], [3.149, 9.836, 8.758], [6.93, 2.065, 10.616], [9.59, 3.572, 8.527], [6.321, 9.27, 5.267], [7.894, 9.267, 11.992], [9.541, 9.507, 8.109], [2.608, 1.442, 10.836], [3.066, 2.214, 5.967], [2.54, 6.605, 10.527], [0.346, 6.641, 5.809], [5.146, 5.297, 19.452], [8.565, 5.64, 19.48], [1.725, 1.308, 17.976], [3.318, 1.55, 22.038], [6.934, 9.351, 19.047], [8.568, 10.642, 21.559], [4.98, 10.43, 19.35], [6.817, 8.237, 23.572], [10.525, 2.503, 18.139], [9.029, 4.12, 14.285], [10.334, 6.525, 19.987], [6.712, 2.651, 18.2], [10.318, 6.798, 22.049], [3.314, 5.424, 23.523], [8.571, 4.133, 23.145], [10.27, 2.658, 16.163], [5.069, 9.385, 23.143], [3.374, 1.276, 19.921], [1.569, 7.914, 21.757], [5.066, 2.669, 21.752], [5.068, 7.916, 21.754], [3.316, 10.674, 23.506], [9.566, 9.647, 16.376], [8.616, 10.587, 19.467], [1.686, 3.813, 18.003], [6.843, 8.652, 16.28], [5.031, 1.429, 17.928], [10.156, 9.344, 19.024], [10.316, 8.236, 23.572], [3.318, 6.797, 22.049], [3.374, 4.085, 19.878], [1.476, 5.318, 19.38], [6.754, 1.269, 19.892], [9.973, 4.194, 19.07], [6.817, 6.8, 22.046], [3.363, 2.721, 18.482], [10.322, 2.984, 23.566], [4.683, 9.268, 17.708], [8.568, 9.388, 23.144], [3.238, 9.223, 19.709], [8.573, 5.392, 21.566], [1.572, 2.668, 21.747], [1.563, 10.64, 21.559], [6.99, 4.154, 19.448], [6.82, 10.68, 23.515], [1.448, 6.642, 17.885], [5.073, 10.641, 21.56], [10.323, 5.426, 23.523], [1.533, 10.296, 19.339], [3.318, 2.98, 23.572], [6.767, 6.59, 20.009], [7.808, 1.41, 15.357], [5.063, 5.39, 21.566], [5.067, 4.133, 23.147], [7.562, 3.725, 16.691], [6.818, 5.427, 23.517], [3.299, 7.818, 18.068], [8.011, 9.946, 15.375], [10.475, 8.013, 17.126], [3.351, 6.545, 19.714], [8.566, 7.917, 21.755], [10.32, 1.549, 22.039], [6.818, 2.986, 23.568], [1.568, 9.384, 23.144], [6.818, 1.551, 22.04], [3.32, 8.234, 23.575], [10.317, 10.678, 23.514], [8.569, 2.668, 21.752], [9.564, 6.518, 15.914], [4.962, 3.955, 17.876], [1.571, 4.132, 23.145], [1.568, 5.388, 21.564], [7.639, 1.892, 12.836], [9.952, 5.614, 14.516], [0.986, 8.215, 15.262], [5.734, 5.625, 15.57], [10.38, 1.281, 19.894], [8.562, 1.571, 18.095], [3.448, 7.056, 15.945], [5.41, 6.786, 17.925], [9.704, 6.373, 12.949], [2.346, 3.258, 15.279], [3.447, 10.268, 15.825], [2.122, 6.996, 14.825], [8.644, 2.943, 15.561], [8.282, 9.284, 13.544], [1.784, 9.134, 17.608], [6.784, 7.968, 17.91], [8.394, 7.17, 18.07], [0.882, 10.024, 13.191]]}, "run_times": ["melt and quench of 2 cells with the learned potential PET-MAD, 64 runs (162 atoms): 2,270 to 5,699 s each on 4 vCPUs (AMD EPYC, Intel Xeon).", "r²SCAN relaxation, 128 runs (162 atoms): 89 to 699 s each on 16 vCPUs (AMD EPYC, Intel Xeon).", "HSE06 single point, 4 runs (162 atoms): 408 to 1,136 s each on 16 vCPUs (AMD EPYC, Intel Xeon)."]}